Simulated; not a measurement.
{"formula": "La2Ag2SnSi", "space_group": "P3m1", "property": "Bader charges", "method": {"name": "r²SCAN, with Bader's analysis of the density", "program": "our DFT code", "known_error": "In our tests on over 100 crystals, our DFT code's and VASP's mean charges of an element differed by 0.01 e in the median, and by about 0.3 e at most, in perchlorates, where our DFT code's match a calculation with all the electrons."}, "notes": ["Sites are numbered by element in the order of the structure's list, and are given only where an element's atoms differ by 0.05 e or more.", "A Bader charge is not an oxidation state: in a salt it's usually smaller, and in an alloy it also counts how the atoms share the space.", "Our own script averages the atoms' charges, and gives any maximum of the density on a bond between two like atoms of a non-metal or metalloid to those atoms.", "Electrons between the atoms, as in an electride, count as an atom's unless the density has a maximum there.", "The values leave out spin–orbit coupling."], "structure": {"cell": {"a": 4.653, "c": 8.102}, "sites": [["La", "1a", 0, 0, 0], ["La", "1a", 0, 0, 0.4822], ["Ag", "1b", "1/3", "2/3", 0.2293], ["Ag", "1c", "2/3", "1/3", 0.7137], ["Sn", "1b", "1/3", "2/3", 0.7669], ["Si", "1c", "2/3", "1/3", 0.269]], "relaxed_in": "r²SCAN", "starting_structure": "a calculated one from the Open Quantum Materials Database"}, "values": {"mean_charges_e": {"La": 1.55, "Ag": -0.63, "Sn": -0.83, "Si": -1.01}, "charges_of_unlike_sites_e": {"Ag1": -0.59, "Ag2": -0.67}, "mean_basin_volumes_Å3": {"La": 23.3, "Ag": 23.9, "Sn": 30.5, "Si": 26.9}}, "ground_state": {"method": "r²SCAN", "program": "our DFT code", "energy_above_hull_meV_per_atom": 31, "magnetic_order": "none"}, "run_times": {"this_property": ["Our DFT code, r²SCAN single point with Bader charges (6 atoms, 648 k-points): 26 s on 4 vCPUs (AMD EPYC)."]}}